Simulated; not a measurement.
{"formula": "TiW3", "space_group": "Immm", "property": "surface energy and work function", "of": {"face": "(0 1 1)", "terminations": ["Ti, with W at 1.02 Å beneath it as cut", "W, with W at 0.97 Å and W at 1.94 Å beneath it as cut"]}, "method": {"name": "r²SCAN on a slab", "program": "dft", "known_error": "In our r²SCAN tests, work functions were 0.2 eV too low on average and up to 0.7 (37 faces of 16 crystals), and five elements' mean surface energies within 21% of measurement; compounds' are untested."}, "notes": ["The surface stress is rough: in our test on one face of a metal, it went from 0.8 to 1.9 N/m with the mesh and the thickness.", "The cut breaks 37.8 Ti–W (2.73 to 3.13 Å) and 25.2 W–W (2.73 to 3.21 Å) bonds per nm², for the two new faces together.", "The slab's two sides differ, so its energy and stress are their means, and any pair of numbers is in the order of the terminations.", "The slab is bare and stoichiometric. A learned potential (PET-OMat) chose its cut and starting positions, from which r²SCAN relaxed it, with its middle held. A reconstruction may have been missed, and no other thickness was tried.", "The values leave out spin–orbit coupling."], "structure": {"cell": {"a": 3.159, "b": 4.448, "c": 9.016}, "sites": [["Ti", "2a", 0, 0, 0], ["W", "2c", 0.5, 0.5, 0], ["W", "4j", 0.5, 0, 0.2562]], "relaxed_in": "r²SCAN", "starting_structure": "a calculated one, made by putting other elements into a structure from the Materials Project or the Crystallography Open Database and relaxing it with the learned potential PET-OMat", "slab": {"atoms": 16, "thickness_A": 16.0, "surface_cell": {"a": 3.16, "b": 5.27, "gamma": 72.6}}}, "values": {"mean_surface_energy_J_per_m2": 3.33, "work_function_eV": [3.35, 4.07], "mean_tensile_surface_stress_averaged_over_directions_N_per_m": 3.0, "outer_atoms_move_out_from_slab_middle_A": [{"Ti": -0.1}, {"W": -0.18}]}, "ground_state": {"method": "r²SCAN", "program": "dft", "energy_above_hull_meV_per_atom": 23, "magnetic_order": "none"}, "run_times": {"this_property": ["The learned potential PET-OMat, first guess at the structure, which DFT may not use (4 atoms): 6 s on 4 vCPUs (Intel Xeon).", "The learned potential PET-OMat, screening and relaxations of candidate slabs, 3 runs (at most 112 atoms): from 22 s (1 face) to 84 s (13 faces) on 16 vCPUs, summing to 2.2 min.", "r²SCAN relaxation in a fixed cell (28 atoms, 49 k-points, cell with vacuum, 5 steps): 4 s on one H100 GPU.", "r²SCAN relaxation in a fixed cell, 2 runs (cell with vacuum, 5 steps): 29 s (12 atoms, 108 k-points) and 99 s (16 atoms, 84 k-points) on 4 vCPUs.", "r²SCAN single point, 6 runs: from 52 s (12 atoms, 234 k-points, cell with vacuum) to 3.4 min (16 atoms, 198 k-points, cell with vacuum) on 4 vCPUs, summing to 9.2 min.", "Together these used 81 vCPU-minutes and 4 s of an H100.", "These runs were for 3 cuts of its faces together."]}}